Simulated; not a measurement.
{"formula": "SrCuGaAl", "space_group": "R3m", "property": "plasma frequency and Fermi velocity", "method": {"name": "r²SCAN", "program": "The DFT code and BoltzTraP2 26.3.1", "known_error": "In our tests on 28 metals, its plasma frequencies missed the measured ones by 13% in the median and were mostly too high, most of all in the magnets Fe and FeSn, at 1.7 and 2.6 times the measured."}, "notes": ["BoltzTraP2 interpolated the bands from 264 irreducible k-points. The sums over the Fermi surface are at 300 K, without spin–orbit coupling. The plasma frequency is Drude's, unscreened. All electrons are taken to have one mean free path λ, which isn't calculated. Correlations that make electrons heavier are left out."], "structure": {"cell": {"a": 4.257, "c": 16.995}, "sites": [["Sr", "3a", 0, 0, 0], ["Cu", "3a", 0, 0, 0.1867], ["Ga", "3a", 0, 0, 0.7964], ["Al", "3a", 0, 0, 0.5231]], "relaxed_in": "r²SCAN", "starting_structure": "a calculated one from the Alexandria database"}, "values": {"plasma_frequency_eV": 4.78, "rms_fermi_velocity_1e5_m_per_s": 7.09, "resistivity_times_mean_free_path_1e-16_ohm_m2": 16.3, "lowest_plasma_frequency_eV": 4.03, "highest_plasma_frequency_eV": 5.12, "resistivity_times_mean_free_path_along_best_axis_1e-16_ohm_m2": 15.4, "resistivity_times_mean_free_path_along_worst_axis_1e-16_ohm_m2": 18.6}, "ground_state": {"method": "r²SCAN", "program": "dft", "energy_above_hull_meV_per_atom": 92, "magnetic_order": "none"}, "notes_on_the_results": {"notes": ["The plasma frequency is 5.12 eV in the ab plane and 4.03 along c, with a root mean square of 4.78. On their own k-mesh, these sums have 0.39 states per eV and atom at the Fermi level.", "The resistivity times λ is 15.4 × 10⁻¹⁶ Ω m² in the ab plane and 18.6 along c, with a harmonic mean of 16.3."]}, "run_times": {"this_property": ["r²SCAN single point with band energies, 3 runs (4 atoms, 675 k-points): from 10 s (bands at 98 k-points) to 28 s (bands at 320 k-points) on 4 vCPUs (AMD EPYC), summing to 55 s.", "BoltzTraP2, band interpolation and Boltzmann transport, 2 runs (4 atoms, 4 bands): 9 s (264 irreducible k-points) and 10 s (98 irreducible k-points) on 4 vCPUs (Intel Xeon).", "Together these used 4.9 vCPU-minutes."]}}